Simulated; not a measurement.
{"material": "amorphous SiO₂/largely crystalline HfO₂ with an oxide layer of 50% Mo and 50% P", "family": "dipole layers between amorphous silica and largely crystalline hafnia", "design": {"dopant": "Mo", "codopant": "P", "share": 50}, "added_cations_1e14_per_cm2": {"Mo": 3.63, "P": 3.63}, "method": "Learned potentials made this structure. NEP89 quenched the two films, and PET-MAD relaxed them, and then, with every mass set to 25 u, melted the middle of the stack at 5000 K, held it at 3200 K for 4.5 ps, cooled it to 1400 K in 9 ps and then to 100 K, and relaxed it. r²SCAN at 500 eV (PAW, Γ point, dipole correction) then relaxed it for up to 12 steps, towards 0.12 eV/Å. Atoms tagged 0 stayed where the potentials put them, and those tagged 2 moved as one body. The undoped stacks' and crystalline oxides' values were calculated beforehand in the DFT code, with the same PAW files. A threshold shift is the vacuum step of a blank, which is the same stack with a layer of HfO₂, less this stack's. In trials with P alone, no chain of bonds joined the silica to the hafnia in 3 of 16 cells. The shift of such a cell is that of two separate faces with the oxide between them, and not of a bonded gate stack.", "check_against_measurements": "This method missed its check: for six elements, differences between mean shifts were 0.32 V off, where 0.25 was allowed and predicting no change gives 0.44. That supports a large change's direction, and not its size. The other quantities are unchecked. No measured shift was compared for Mo. No measured shift was compared for P.", "limits": "There is no silicon channel, gate metal or fixed charge, and the layer was put at the interface by hand. The potentials have no explicit long-range electrostatics. PET-MAD's energies favour large dipoles more than r²SCAN's do, so it probably exaggerates differences between layers. The slab's free faces can set its gap. The melt's height is fixed by an assumed volume for each oxide, which the added thickness mostly repeats.", "note": "This is one small glass. Its step scatters from glass to glass by 0.6 to 1.2 V, depending on the layer, so only the mean of many is a prediction. A state's shares are as the DFT code divides it among the atoms, and another division would give other shares.", "zero_of_the_shifts": "The blank only adds HfO₂ to HfO₂, which should shift nothing, yet its vacuum step lies 0.26 ± 0.05 V from that of the stack with no layer, for an unknown cause. So the zero of these shifts is unsure by about that much, and those from the blank were mostly more negative than the measured ones.", "threshold_shift_of_all_cells_V": {"mean": -0.335, "standard_error": 0.084, "cells": 124, "mean_from_the_stack_with_no_layer": -0.061}, "r2SCAN": {"vacuum_step_hafnia_less_silica_eV": -0.732, "slab_gap_eV": 1.956, "highest_filled_state_shares": {"O": 0.94, "Si": 0.0, "Hf": 0.05, "P": 0.01, "Mo": 0.0}, "lowest_empty_state_shares": {"O": 0.39, "Si": 0.01, "Hf": 0.02, "P": 0.01, "Mo": 0.57}, "threshold_shift_V": -0.413, "largest_force_left_eV_per_angstrom": 0.114, "dopants": {"Mo": {"effective_coordination_number": 4.03, "oxygen_bond_angstrom": 1.791, "share_of_its_oxygens_on_Si": 0.12, "share_of_its_oxygens_on_Hf": 0.53}, "P": {"effective_coordination_number": 3.95, "oxygen_bond_angstrom": 1.539, "share_of_its_oxygens_on_Si": 0.06, "share_of_its_oxygens_on_Hf": 0.81}}, "Si_O_Si_bridges": 46, "oxygens_on_one_Si": 4, "O_O_bonds": 0}, "structure_from_the_learned_potentials": {"cell_angstrom": [10.5, 10.5, 31.0], "elements": "O O O O O O O O O Si O O Si Si O Si Si Si O O O O O O O Si O O O O O Si O O O O O O O O O O Si Si Si O Si O O O Si O O O Si Si O O Si Si Si O Si O Si Si O O Si O Si Si O Hf O O Hf Hf Hf O O Hf Hf O O O O Hf O O O O Hf Hf Hf Hf Hf O O O O Hf Hf O O O Hf O Hf O O O Hf Hf O O Hf O O Hf O Hf O O O Hf Hf O O O O O O Hf O O O O O O O O O O P O Mo O O O O O O Mo O P O O P Mo O O O O O O O P O O O Mo O O", "tags": "011011101101010001010010001001110010000111001101111111010001000001001111211122121221111211221111112221122222122211212222221212211111221222121111111111111111111111111111111111", "positions_angstrom": [[2.528, 2.356, 7.984], [2.771, 8.062, 11.298], [9.258, 0.595, 10.555], [9.384, 2.866, 5.711], [2.678, 2.723, 12.34], [9.41, 6.283, 12.452], [9.978, 8.233, 14.061], [5.701, 1.542, 8.369], [4.546, 1.982, 10.628], [1.654, 7.854, 10.139], [9.777, 0.232, 5.98], [0.834, 6.581, 10.683], [1.121, 2.605, 8.758], [9.486, 1.877, 13.552], [4.651, 5.591, 5.441], [5.046, 5.304, 8.595], [5.757, 1.38, 6.756], [9.831, 9.668, 10.046], [10.267, 6.33, 7.796], [8.314, 2.163, 12.493], [6.161, 8.542, 8.098], [0.676, 4.146, 8.601], [6.438, 5.224, 16.918], [8.3, 8.687, 6.429], [2.06, 7.514, 8.582], [2.782, 2.344, 6.365], [3.245, 0.142, 11.932], [6.246, 7.569, 5.656], [6.214, 5.723, 7.563], [7.578, 8.187, 13.078], [0.91, 9.306, 10.052], [10.258, 5.548, 11.297], [2.756, 3.814, 5.677], [6.211, 10.37, 6.282], [7.174, 2.204, 10.292], [10.495, 1.789, 7.916], [9.468, 9.701, 8.435], [2.093, 6.323, 6.272], [4.251, 1.66, 6.143], [4.524, 9.29, 9.957], [1.222, 2.154, 10.285], [6.718, 8.074, 10.61], [6.706, 8.83, 6.602], [8.045, 3.649, 6.297], [3.866, 9.227, 11.452], [3.723, 3.375, 15.013], [3.29, 5.213, 6.26], [5.056, 8.842, 12.498], [0.357, 1.655, 12.725], [4.822, 6.647, 9.482], [3.826, 1.645, 11.997], [5.534, 4.052, 9.463], [6.98, 10.466, 11.755], [1.101, 7.25, 15.891], [1.117, 7.121, 7.31], [7.926, 1.186, 11.264], [1.428, 1.684, 5.716], [7.371, 4.934, 5.469], [9.78, 4.975, 8.562], [1.145, 2.719, 11.8], [6.162, 5.963, 5.958], [6.855, 2.518, 6.321], [9.676, 9.382, 6.864], [8.59, 4.231, 7.737], [10.389, 1.69, 6.284], [5.548, 8.104, 9.492], [3.717, 4.89, 7.79], [0.492, 8.458, 6.619], [6.611, 8.9, 12.008], [9.251, 5.193, 10.066], [5.73, 2.47, 9.665], [9.138, 7.87, 12.709], [3.544, 9.163, 25.559], [5.421, 6.73, 21.425], [4.438, 0.981, 15.885], [3.578, 6.05, 21.982], [1.795, 2.762, 25.129], [1.796, 8.011, 25.126], [4.636, 5.818, 17.531], [7.047, 6.722, 25.495], [3.782, 0.158, 18.265], [3.544, 5.347, 24.028], [5.296, 8.01, 25.127], [10.241, 7.678, 20.901], [3.658, 5.873, 15.796], [2.275, 4.741, 20.278], [5.94, 0.947, 19.665], [0.049, 0.098, 24.028], [7.196, 2.628, 21.723], [10.411, 2.784, 20.946], [0.043, 3.913, 25.552], [5.294, 9.478, 23.739], [1.755, 1.224, 21.354], [3.396, 8.797, 19.164], [1.661, 6.41, 21.348], [6.865, 9.455, 20.065], [5.651, 0.666, 17.694], [7.302, 7.556, 20.589], [0.046, 6.723, 25.495], [3.547, 1.473, 25.501], [1.796, 4.226, 23.737], [8.791, 6.291, 21.358], [10.236, 2.888, 16.579], [8.798, 9.481, 23.735], [1.798, 1.5, 23.547], [8.799, 6.752, 23.541], [8.795, 2.76, 25.122], [0.046, 9.165, 25.553], [8.699, 1.309, 21.319], [7.043, 3.911, 25.548], [5.292, 1.498, 23.541], [7.047, 1.471, 25.492], [5.488, 1.798, 21.448], [0.148, 9.101, 19.525], [5.295, 6.749, 23.543], [8.884, 6.437, 15.908], [5.294, 2.761, 25.122], [8.795, 4.23, 23.734], [8.801, 1.502, 23.539], [0.045, 5.346, 24.027], [1.798, 6.748, 23.543], [7.046, 0.095, 24.026], [9.921, 8.149, 17.778], [3.546, 3.914, 25.554], [8.562, 2.356, 19.493], [7.044, 5.347, 24.027], [3.546, 0.096, 24.032], [2.346, 1.978, 19.504], [6.955, 0.089, 21.861], [8.426, 9.257, 15.932], [1.912, 9.976, 20.331], [1.991, 7.495, 19.71], [1.798, 9.475, 23.735], [8.797, 8.013, 25.123], [3.612, 0.735, 21.914], [3.545, 6.722, 25.498], [0.046, 1.472, 25.498], [5.293, 4.228, 23.732], [8.79, 10.004, 20.05], [7.046, 9.163, 25.552], [4.881, 8.542, 20.579], [4.343, 3.339, 20.653], [6.494, 9.485, 18.116], [4.721, 5.63, 19.737], [3.674, 4.392, 19.788], [6.956, 5.523, 21.957], [1.846, 0.817, 18.202], [6.967, 0.747, 15.836], [4.28, 7.656, 17.834], [0.445, 4.171, 11.818], [9.71, 2.97, 14.663], [0.043, 3.57, 18.489], [6.569, 3.558, 15.008], [1.935, 5.759, 15.263], [8.965, 0.455, 14.241], [8.404, 0.27, 15.69], [5.896, 2.783, 17.163], [1.857, 5.754, 13.586], [6.888, 3.806, 16.531], [5.022, 2.33, 14.945], [1.531, 1.753, 16.725], [0.009, 0.359, 21.935], [1.058, 4.401, 15.973], [1.688, 9.443, 17.901], [0.067, 5.404, 21.982], [9.353, 1.007, 16.619], [0.211, 0.679, 18.873], [9.65, 3.418, 19.721], [4.957, 1.751, 13.206], [8.321, 3.628, 16.892], [9.017, 4.799, 20.005], [9.758, 7.847, 15.992], [3.616, 4.177, 18.26], [9.348, 8.648, 11.268]]}, "structure_after_r2SCAN": {"cell_angstrom": [10.5, 10.5, 31.0], "elements": "O O O O O O O O O Si O O Si Si O Si Si Si O O O O O O O Si O O O O O Si O O O O O O O O O O Si Si Si O Si O O O Si O O O Si Si O O Si Si Si O Si O Si Si O O Si O Si Si O Hf O O Hf Hf Hf O O Hf Hf O O O O Hf O O O O Hf Hf Hf Hf Hf O O O O Hf Hf O O O Hf O Hf O O O Hf Hf O O Hf O O Hf O Hf O O O Hf Hf O O O O O O Hf O O O O O O O O O O P O Mo O O O O O O Mo O P O O P Mo O O O O O O O P O O O Mo O O", "tags": "011011101101010001010010001001110010000111001101111111010001000001001111211122121221111211221111112221122222122211212222221212211111221222121111111111111111111111111111111111", "positions_angstrom": [[2.528, 2.356, 7.984], [2.783, 8.118, 11.302], [9.328, 0.636, 10.553], [9.384, 2.866, 5.711], [2.74, 2.791, 12.309], [9.447, 6.346, 12.46], [9.989, 8.347, 14.061], [5.701, 1.542, 8.369], [4.671, 1.979, 10.701], [1.676, 7.888, 10.136], [9.777, 0.232, 5.98], [0.854, 6.622, 10.684], [1.121, 2.605, 8.758], [9.531, 2.006, 13.555], [4.651, 5.591, 5.441], [5.046, 5.304, 8.595], [5.757, 1.38, 6.756], [9.863, 9.697, 10.04], [10.267, 6.33, 7.796], [8.39, 2.262, 12.448], [6.161, 8.542, 8.098], [0.676, 4.146, 8.601], [6.478, 5.4, 16.907], [8.3, 8.687, 6.429], [2.06, 7.514, 8.582], [2.782, 2.344, 6.365], [3.269, 0.199, 11.943], [6.246, 7.569, 5.656], [6.214, 5.723, 7.563], [7.598, 8.241, 13.067], [0.941, 9.343, 10.026], [10.28, 5.594, 11.302], [2.756, 3.814, 5.677], [6.211, 10.37, 6.282], [7.26, 2.232, 10.226], [10.495, 1.789, 7.916], [9.468, 9.701, 8.435], [2.093, 6.323, 6.272], [4.251, 1.66, 6.143], [4.53, 9.31, 9.949], [1.231, 2.186, 10.293], [6.736, 8.134, 10.604], [6.706, 8.83, 6.602], [8.045, 3.649, 6.297], [3.883, 9.284, 11.45], [3.787, 3.52, 15.026], [3.29, 5.213, 6.26], [5.09, 8.919, 12.482], [0.42, 1.742, 12.767], [4.841, 6.651, 9.491], [3.89, 1.691, 12.049], [5.538, 4.049, 9.453], [7.046, 10.535, 11.755], [1.149, 7.458, 15.883], [1.117, 7.121, 7.31], [7.998, 1.248, 11.247], [1.428, 1.684, 5.716], [7.371, 4.934, 5.469], [9.78, 4.975, 8.562], [1.197, 2.78, 11.801], [6.162, 5.963, 5.958], [6.855, 2.518, 6.321], [9.676, 9.382, 6.864], [8.59, 4.231, 7.737], [10.389, 1.69, 6.284], [5.554, 8.118, 9.499], [3.717, 4.89, 7.79], [0.492, 8.458, 6.619], [6.645, 8.972, 11.997], [9.272, 5.219, 10.073], [5.782, 2.474, 9.664], [9.164, 7.933, 12.721], [3.628, 9.394, 25.646], [5.504, 6.936, 21.508], [4.469, 1.139, 15.987], [3.662, 6.242, 22.058], [1.879, 2.993, 25.215], [1.879, 8.242, 25.213], [4.71, 6.032, 17.6], [7.13, 6.953, 25.582], [3.851, 0.37, 18.38], [3.628, 5.578, 24.115], [5.379, 8.241, 25.214], [10.313, 7.87, 20.947], [3.672, 6.022, 15.895], [2.36, 4.957, 20.335], [6.027, 1.162, 19.737], [0.132, 0.328, 24.115], [7.276, 2.837, 21.8], [10.504, 2.999, 20.977], [0.126, 4.144, 25.639], [5.378, 9.708, 23.826], [1.843, 1.427, 21.428], [3.474, 9.012, 19.254], [1.743, 6.61, 21.427], [6.943, 9.656, 20.15], [5.705, 0.854, 17.782], [7.378, 7.765, 20.679], [0.13, 6.954, 25.582], [3.63, 1.704, 25.588], [1.879, 4.457, 23.824], [8.872, 6.49, 21.436], [10.29, 3.052, 16.6], [8.881, 9.712, 23.822], [1.881, 1.731, 23.634], [8.882, 6.983, 23.628], [8.879, 2.991, 25.208], [0.13, 9.395, 25.64], [8.785, 1.52, 21.395], [7.126, 4.142, 25.635], [5.376, 1.729, 23.628], [7.13, 1.702, 25.579], [5.574, 2.009, 21.53], [0.22, 9.295, 19.574], [5.379, 6.98, 23.63], [8.943, 6.6, 15.991], [5.377, 2.992, 25.209], [8.878, 4.46, 23.82], [8.884, 1.732, 23.626], [0.128, 5.577, 24.113], [1.881, 6.979, 23.63], [7.129, 0.326, 24.113], [10.001, 8.374, 17.786], [3.629, 4.145, 25.641], [8.628, 2.562, 19.567], [7.128, 5.577, 24.113], [3.629, 0.327, 24.119], [2.373, 2.19, 19.567], [7.034, 0.308, 21.936], [8.458, 9.416, 15.942], [1.968, 10.189, 20.405], [2.08, 7.707, 19.804], [1.882, 9.706, 23.822], [8.88, 8.244, 25.21], [3.696, 0.945, 21.986], [3.629, 6.952, 25.585], [0.129, 1.703, 25.585], [5.376, 4.459, 23.819], [8.871, 10.194, 20.136], [7.129, 9.393, 25.639], [4.964, 8.745, 20.655], [4.415, 3.53, 20.695], [6.571, 9.691, 18.192], [4.805, 5.83, 19.802], [3.753, 4.596, 19.846], [7.037, 5.736, 22.037], [1.894, 1.016, 18.271], [7.007, 0.915, 15.874], [4.343, 7.861, 17.903], [0.494, 4.233, 11.822], [9.747, 3.099, 14.672], [0.081, 3.757, 18.505], [6.617, 3.698, 15.02], [1.973, 5.944, 15.3], [8.978, 0.607, 14.26], [8.439, 0.432, 15.716], [5.945, 2.958, 17.173], [1.933, 5.893, 13.622], [6.936, 3.981, 16.532], [5.074, 2.454, 15.012], [1.571, 1.93, 16.771], [0.089, 0.594, 22.019], [1.055, 4.609, 15.997], [1.774, 9.641, 17.978], [0.151, 5.619, 22.064], [9.398, 1.159, 16.64], [0.246, 0.863, 18.91], [9.721, 3.622, 19.763], [4.974, 1.8, 13.291], [8.366, 3.799, 16.908], [9.113, 5.008, 20.061], [9.802, 8.023, 16.018], [3.694, 4.386, 18.317], [9.384, 8.691, 11.269]]}, "run_times": ["melt and quench of 2 cells with the learned potential PET-MAD, 64 runs (174 atoms): 2,265 to 5,448 s each on 4 vCPUs (AMD EPYC, Intel Xeon).", "r²SCAN relaxation, 127 runs (174 atoms): 117 to 1,138 s each on 16 vCPUs (AMD EPYC, Intel Xeon).", "HSE06 single point, 4 runs (174 atoms): 547 to 857 s each on 16 vCPUs (AMD EPYC)."]}